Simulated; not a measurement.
{"formula": "SrAl2S4", "space_group": "Fddd", "property": "phonon spectrum", "method": {"name": "harmonic phonons by finite displacements in r²SCAN", "program": "The DFT code for the forces and phonopy 4.13 for the interpolation, with our own scripts for the force constants and sums", "known_error": "In our tests of r²SCAN on insulators without moments, the highest optical frequency at Γ, without any longitudinal shift, was typically 1.3% from the measured one (91 crystals) and the entropy at 298 K 1.2% (62), with nine in ten within about 6 and 4%, but one soft polar mode was 30% too low."}, "notes": ["The force constants are from frozen waves at 2 distinct wavevectors, on a superlattice that is at least 12 Å across.", "The LO–TO splitting is from Born charges and ε∞ found by perturbation theory with r²SCAN.", "The sums over the modes are given whether or not the crystal survives to each temperature, and leave out anharmonicity and thermal expansion.", "An instability between the calculated wavevectors could be missed, as could a weak one to a uniform strain.", "The Debye temperature is that of a Debye spectrum with the same mean frequency, and can lie far from the usual one, which rests on the sound waves.", "Wavevectors q are in the reciprocal axes of the conventional cell. After ≡ comes the shortest equivalent one.", "The remaining notes are on the crystal's structure and ground state.", "The gap in r²SCAN is typically 20 to 30% too narrow, by our tests."], "caution": "Some of these results are doubtful; see the notes after them.", "structure": {"origin_choice": 2, "cell": {"a": 12.174, "b": 20.55, "c": 21.04}, "sites": [["Sr", "8a", 0.125, 0.125, 0.125], ["Sr", "8b", 0.125, 0.125, 0.625], ["Sr", "16g", 0.125, 0.125, 0.3736], ["Al", "32h", 0.084, 0.303, 0.2499], ["Al", "32h", 0.1219, 0.2627, 0.7504], ["S", "32h", 0.0007, 0, 0.9189], ["S", "32h", 0.0009, 0.2503, 0.6693], ["S", "32h", 0.0097, 0.3459, 0.4992], ["S", "32h", 0.014, 0.0747, 0.7507]], "relaxed_in": "r²SCAN", "starting_structure": "a calculated one from the Materials Project"}, "values": {"has_imaginary_modes": false, "highest_frequency_cm-1": 530, "optical_frequencies_at_gamma_cm-1": [69, 71, 73, 76, 76, 77, 77, 81, 81, 82, 82, 84, 84, 84, 85, 86, 86, 87, 88, 90, 93, 102, 104, 105, 107, 107, 108, 109, 111, 118, 118, 119, 120, 121, 123, 124, 125, 125, 127, 132, 135, 137, 140, 140, 140, 141, 141, 143, 144, 149, 150, 151, 160, 160, 162, 164, 165, 166, 167, 168, 168, 168, 169, 171, 171, 172, 173, 175, 180, 182, 185, 186, 188, 192, 194, 194, 196, 202, 203, 208, 210, 213, 213, 215, 219, 222, 222, 224, 224, 225, 226, 227, 227, 228, 231, 240, 243, 243, 245, 246, 248, 285, 286, 322, 322, 322, 328, 330, 330, 339, 346, 352, 352, 353, 355, 360, 360, 362, 363, 364, 364, 367, 367, 377, 377, 413, 413, 418, 418, 419, 420, 425, 427, 431, 432, 433, 435, 436, 443, 443, 443, 444, 444, 457, 457, 461, 462, 462, 465, 473, 473, 479, 482, 482, 483, 485, 488, 494, 498, 504, 504, 505, 509, 527, 527], "frequencies_at_zone_boundary_cm-1": {"q = (1, 0, 0) ≡ (0, 1, 1)": [59, 59, 60, 60, 65, 65, 65, 65, 66, 66, 68, 68, 82, 82, 88, 88, 88, 88, 97, 97, 99, 99, 101, 101, 103, 103, 104, 104, 107, 107, 109, 109, 114, 114, 116, 116, 120, 120, 124, 124, 131, 131, 132, 132, 132, 132, 135, 135, 139, 139, 140, 140, 143, 143, 144, 144, 150, 150, 162, 162, 166, 166, 172, 172, 172, 172, 174, 174, 177, 177, 179, 179, 190, 190, 194, 194, 198, 198, 201, 201, 206, 206, 211, 211, 211, 211, 212, 212, 213, 213, 215, 215, 220, 220, 221, 221, 243, 243, 244, 244, 250, 250, 250, 250, 302, 302, 303, 303, 329, 329, 329, 329, 348, 348, 348, 348, 362, 362, 362, 362, 364, 364, 364, 364, 366, 366, 369, 369, 422, 422, 422, 422, 426, 426, 427, 427, 431, 431, 432, 432, 433, 433, 438, 438, 461, 461, 462, 462, 465, 465, 468, 468, 472, 472, 472, 472, 487, 487, 489, 489, 500, 500, 500, 500, 513, 513, 528, 528]}, "dispersion_cm-1": {"(ζ, 0, 0)": {"ζ = 0": [0, 0, 0, 69, 71, 73, 76, 76, 77, 77, 81, 81, 81, 83, 84, 84, 84, 85, 86, "…", 504, 505, 509, 527, 527, 527], "ζ = 1/2*": [37, 46, 62, 64, 66, 68, 68, 72, 73, 74, 75, 76, 77, 80, 84, "…", 514, 517, 518, 518, 529], "ζ = 1": [59, 59, 60, 60, 65, 65, 65, 65, 66, 66, 68, 68, 82, 82, 88, 88, 88, 88, 97, 97, 99, 99, 101, 101, 103, 103, 104, 104, 107, 107, "…", 487, 487, 489, 489, 500, 500, 500, 500, 513, 513, 528, 528]}, "(0, ζ, 0)": {"ζ = 0": [0, 0, 0, 69, 71, 73, 76, 76, 77, 77, 81, 81, 81, 83, 84, 84, 84, 85, 86, "…", 505, 506, 509, 527, 527], "ζ = 1/2*": [25, 26, 51, 63, 71, 72, 74, 75, 75, 75, 78, 79, 81, 81, 82, "…", 505, 507, 510, 510, 525, 525], "ζ = 1*": [46, 46, 50, 50, 73, 73, 73, 73, 77, 77, 79, 79, 84, 84, 85, 85, 87, 87, 88, 88, 91, 91, 92, 92, 105, 105, 108, 108, 110, 110, "…", 493, 493, 499, 499, 505, 505, 518, 518, 519, 519]}, "(0, 0, ζ)": {"ζ = 0": [0, 0, 0, 69, 71, 73, 76, 76, 77, 77, 81, 81, 81, 83, 84, 84, 84, 85, 86, "…", 504, 505, 509, 527, 527], "ζ = 1/2": [20, 23, 36, 59, 62, 70, 70, 71, 72, 77, 78, 79, 81, 82, 83, "…", 505, 506, 509, 529, 529], "ζ = 1*": [24, 24, 47, 47, 66, 66, 67, 67, 68, 68, 79, 79, 81, 81, 81, 81, 83, 83, 94, 94, 97, 97, 97, 97, 99, 99, 104, 104, 109, 109, 112, 112, "…", 487, 487, 496, 496, 505, 505, 508, 508, 530, 530]}}, "density_of_states": {"bin_width_cm-1": 40, "percent_of_modes": [1, 7, 13, 14, 12, 11, 3, 3, 5, 7, 8, 8, 6, 1]}, "mean_frequency_cm-1": 252, "mean_frequency_by_element_cm-1": {"Sr": 102, "Al": 334, "S": 248}, "debye_temperature_of_the_mean_frequency_K": 483, "widest_gap_cm-1": 36, "branch_groups": [{"branches": 104, "range_cm-1": [0, 258], "kinetic_energy_percent": {"S": 60, "Sr": 23, "Al": 17}}, {"branches": 24, "range_cm-1": [285, 377], "kinetic_energy_percent": {"S": 75, "Al": 25}}, {"branches": 40, "range_cm-1": [413, 530], "kinetic_energy_percent": {"Al": 59, "S": 40}}], "zero_point_energy_meV_per_atom": 46.8, "vibrational_free_energy_meV_per_atom": {"50 K": 46, "100 K": 44, "200 K": 30, "298 K": 7, "600 K": -104, "1000 K": -309}, "vibrational_entropy_J_per_K_mol_atoms": {"50 K": 2.3, "100 K": 8.0, "200 K": 18.5, "298 K": 26.6, "600 K": 42.7, "1000 K": 55.1}, "isochoric_heat_capacity_J_per_K_mol_atoms": {"50 K": 5.0, "100 K": 11.6, "200 K": 18.6, "298 K": 21.5, "600 K": 24.0, "1000 K": 24.6}, "isochoric_specific_heat_at_298_K_J_per_g_K": 0.559, "mean_on_site_force_constant_N_per_m": {"Sr": 62, "Al": 213, "S": 146}, "rms_displacement_along_one_axis_at_298_K_Å": null, "rms_displacement_along_one_axis_at_0_K_Å": null, "rms_displacement_by_axis_at_298_K_Å": null}, "ground_state": {"method": "r²SCAN", "program": "dft", "energy_above_hull_meV_per_atom": 0, "magnetic_order": "none"}, "notes_on_the_results": {"notes": ["No mode is imaginary at the wavevectors that were calculated. Between them the interpolation dips to 6i cm⁻¹ in a few modes, which is probably its own error. Calculated directly at q = (0, 0, 1/2), where it gave 6i, the lowest mode is 20 cm⁻¹.", "The optical frequencies at Γ are without the shift of the longitudinal modes, which takes none above the highest.", "The zone's boundary is listed only where a wave doubles the cell. The softest mode there has 42% of its kinetic energy on Sr, 41% on S and 17% on Al. Sr moves furthest.", "The displacements are unsettled and may be far off, and the sums at 50 to 200 K are less sure than the rest, since they rest on the longest waves, which the interpolation makes too soft.", "The dispersion's lines are in the reciprocal axes of the conventional cell, and run from Γ up to the wave that doubles the primitive cell. A point with * is interpolated, which is least sure for the lowest branches, and can make a real mode imaginary. At ζ = 0 the longitudinal modes have their shift for that direction. Here the interpolation may well make the lowest modes too soft. Only the lowest and the highest modes are listed, and … stands for the rest."]}, "run_times": {"this_property": ["r²SCAN single point (56 atoms, 2×2×2 k-mesh): 42 s on 4 vCPUs (AMD EPYC).", "r²SCAN single point, 89 runs: from 16 s (56 atoms, 2×2×2 k-mesh) to 2.7 min (224 atoms, 4 k-points) on 16 vCPUs (AMD EPYC), summing to 79 min.", "r²SCAN DFPT permittivity and Born charges with their ground state (56 atoms, 2×2×2 k-mesh, further k-points of its own for the field's response): 71 s on 16 vCPUs (AMD EPYC).", "phonopy, phonon spectrum and thermal properties from given force constants (56 atoms): 13 s on 4 vCPUs (AMD EPYC).", "phonopy, phonon density of states from given force constants (56 atoms): 5 s on 4 vCPUs (AMD EPYC).", "phonopy, phonon dispersion from given force constants (56 atoms): 3 s on 4 vCPUs (AMD EPYC).", "Together these used 22 vCPU-hours."]}}